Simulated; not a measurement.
{"formula": "Cu2ZnGeSe4", "space_group": "I-42m", "property": "point defect", "of": {"defect": "N on Se's site"}, "method": {"name": "HSE06 supercell at one k-point, with the atoms relaxed from where r²SCAN left them after a search in PBEsol, and corrected for its size, with r²SCAN's changes of energy in a larger supercell of 128 atoms", "program": "VASP 6.6.1, with our DFT code for the band gap and the permittivities, our DFT code for the step to the valence-band top and the gap's change on relaxing, and pydefect 0.10.1 for the correction", "known_error": "Only two deep acceptors' levels were checked, which were 0.06 and 0.13 eV deeper than measured; it binds localised holes less deeply than our study in r²SCAN, by up to 2 eV in the widest gaps; those tests had no larger supercell, no relaxation in the hybrid and no host whose gap r²SCAN closes. Any check of this hybrid's levels against measurement, here or in the notes, used r²SCAN's step from the supercell's highest filled level to the valence-band top. None was repeated with the hybrid's own step, which is used here. That step is calculated in our DFT code, and is taken to be the same in VASP."}, "notes": ["Charges from +1 to −1 were calculated, in a supercell of 48 atoms whose images lie 10.4 Å apart. There, at one mean-value k-point, away from Γ, VASP relaxed 16 defect structures with PBEsol, and then, with r²SCAN, the best at each charge that the defect held. A relaxation stops, often at its first step in the second functional, once it is predicted to gain under 4 meV more in the first or 8 meV in the second, and that gain is counted. One that runs out of steps may have up to 50 meV left. The size correction (after Kumagai and Oba) uses a static permittivity of 12.8 to 13.3 by axis, from our DFT code's perturbation theory with r²SCAN. That functional gives this crystal a direct gap of only 0.09 eV, so the permittivity is a rough one, from a coarse k-mesh that avoids the points of high symmetry.", "Only the nearest neighbours are listed, so longer bonds may be left out.", "The remaining notes are on the crystal's structure and ground state.", "Another structure of this formula, one from our own calculations in space group I-4, lies 5 meV per atom below the crystal.", "r²SCAN puts Cu's and Ag's filled d levels too high, so such a compound's gap is typically 0.6 to 1.1 eV too narrow, and can close."], "values": {"host_band_gap_eV": 0.91, "stable_charges": [0, -1], "further_charges_may_be_stable": true, "transition_levels": [{"charges": "0/-1", "above_valence_band_eV": 0.19, "below_conduction_band_eV": 0.73}], "capture_of_a_carrier": {"charge_before": 0, "captures": "electron", "zero_phonon_line_eV": 0.73, "relaxation_energy_eV": 0.19, "mean_phonon_energy_meV": 37, "huang_rhys_factor": null, "classical_barrier_to_nonradiative_capture_eV": null, "emission_peak_if_radiative_eV": 0.54, "emission_width_at_300_K_eV": 0.25}}, "structure": {"cell": {"a": 5.58, "c": 11.187}, "sites": [["Cu", "4d", 0, 0.5, 0.25], ["Zn", "2a", 0, 0, 0], ["Ge", "2b", 0, 0, 0.5], ["Se", "8i", 0.2451, 0.2451, 0.3709]], "relaxed_in": "r²SCAN", "starting_structure": "a calculated one from the Materials Project"}, "ground_state": {"method": "r²SCAN", "program": "our DFT code", "energy_above_hull_meV_per_atom": 8, "magnetic_order": "none"}, "notes_on_the_results": {"notes": ["VASP then relaxed the perfect cell and four of the defect's structures in HSE06, on the same lattice. The perfect cell's atoms moved by up to 0.03 Å, which gained 0.12 eV, and the defect's structures were given the same moves beforehand. The valence-band top is the perfect cell's highest level, moved by HSE06's own step from its k-point to the true top. The gap of 0.91 eV is HSE06's by our DFT code on r²SCAN's structure, plus the 0.11 eV by which relaxing widened it in the crystal's own cell. The step from the perfect cell's highest filled level to the valence-band top is 0.37 eV, by two HSE06 runs in our DFT code: the relaxed perfect supercell at its one k-point, and the crystal's own cell on a k-mesh, with its atoms given that part of the supercell's moves which keeps the crystal's symmetry. Having only one k-point shifts that level, usually downwards through the exact exchange, and counting the step from it cancels that error.", "With r²SCAN, VASP also relaxed the states that are stable or nearly so in a larger supercell, of 128 atoms whose images lie 15.8 Å apart, and corrected them likewise. That changed their energies by −0.03 eV at 0 and −0.04 eV at −1. HSE06 wasn't run in that cell, and its energies at those charges are given the same changes.", "As the Fermi level rises through the gap, the defect's charge goes from 0 to −1. (0/−1) lies 0.19 eV above the valence-band top and 0.73 eV below the conduction-band bottom. No positive state was found to be stable in the gap (but no starting structure put a second hole into the first one's distortion).", "Counting from the valence-band top, the study from r²SCAN's energies, in HSE06's gap of 0.80 eV on r²SCAN's structure, has (0/−1) at 0.17 eV. That study's energy at a charge of 0 isn't plain r²SCAN's, whose self-interaction tends to spread a carrier. The trapped hole's energy is taken from its orbital, as calculated in the same structure without that carrier.", "At a charge of −1, it has 1 Ge at 1.83 Å, 2 Cu at 1.98 Å and 1 Zn at 2.00 Å, where Se had 1 Ge at 2.39 Å, 2 Cu at 2.41 Å and 1 Zn at 2.48 Å. At a charge of 0, with one unpaired electron and 72% of the atoms' spin on two Cu and one N, it has 1 Ge at 1.88 Å, 2 Cu at 1.94 Å and 1 Zn at 2.04 Å, where Se had 1 Ge at 2.39 Å, 2 Cu at 2.41 Å and 1 Zn at 2.48 Å, and lies 0.3 Å off the site.", "The defect's own relaxation in HSE06 gained 0.03 eV at +1, 0.05 eV at 0 and 0.02 eV at −1.", "At a charge of 0 the defect can capture an electron from the conduction-band bottom, which frees 0.73 eV. The atoms then move, by 3.6 amu^½ Å in mass-weighted distance, and give 0.19 eV to phonons, so the emission peaks at 0.54 eV. Of that relaxation, 0.05 eV is the correction for the cell's size, mostly for the ions' polarisation beyond it. The motion and its forces are only those within the cell. By the forces that set off that motion, the phonons' mean energy is 37 meV. That makes the band 0.20 eV wide at half its height in the cold, and 0.25 eV at 300 K. The classical barrier to capture and the Huang–Rhys factor are too sensitive to the small forces that were left on the initial structure to be given. Any error in HSE06's gap passes into these energies. Stiff modes rule the phonons' mean energy, and far softer ones the atoms' motion, so a Huang–Rhys factor made from that energy couldn't be trusted. In our one test, HSE06 put the emission of C in GaN 0.6 eV too low."]}, "run_times": {"this_property": ["Our DFT code, r²SCAN single point (8 atoms, 75 k-points): 7 s on 4 vCPUs (AMD EPYC).", "Our DFT code, HSE06 single point with band energies, 2 runs (8 atoms, 5×5×5 k-mesh): 74 s (bands at 2 k-points) and 80 s (bands at 3 k-points) on 16 vCPUs (AMD EPYC).", "Our DFT code, HSE06 single point (8 atoms, 5×5×5 k-mesh): 39 s on 16 vCPUs (AMD EPYC).", "Our DFT code, r²SCAN single point with band energies (8 atoms, 147 k-points, bands at 4 k-points): 9 s on 4 vCPUs (AMD EPYC).", "Our DFT code, r²SCAN DFPT permittivity and Born charges with their ground state (8 atoms, 75 k-points): 11 min on 4 vCPUs (AMD EPYC).", "Our DFT code, r²SCAN DFPT Γ-point phonons with their ground state (8 atoms, 75 k-points): 12 min on 16 vCPUs (AMD EPYC).", "pydefect, finite-size charge corrections, 24 runs: 2 to 5 s each on 4 vCPUs (AMD EPYC), summing to 59 s.", "Our DFT code, HSE06 single point of the perfect supercell for the step to the valence-band top (48 atoms, 1 k-point): 26 s on 16 vCPUs (Intel Xeon).", "Our DFT code, HSE06 single point with band edges, on the relaxed atoms, for the step to the valence-band top (8 atoms, 125 k-points): 23 s on 16 vCPUs (Intel Xeon).", "Our DFT code, HSE06 single point with band edges for the step to the valence-band top (8 atoms, 125 k-points): 14 s on 16 vCPUs (Intel Xeon).", "Its runs, timed or not, include those on the perfect crystal, and the semilocal search for the defect's structures."]}}